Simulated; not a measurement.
{"formula": "Ce2NiN2", "space_group": "I4/mmm", "property": "Bader charges", "method": {"name": "r²SCAN, with Bader's analysis of the density", "program": "our DFT code", "known_error": "In our tests on over 100 crystals, our DFT code's and VASP's mean charges of an element differed by 0.01 e in the median, and by about 0.3 e at most, in perchlorates, where our DFT code's match a calculation with all the electrons."}, "notes": ["A Bader charge is not an oxidation state: in a salt it's usually smaller, and in an alloy it also counts how the atoms share the space.", "Our own script averages the atoms' charges, and gives any maximum of the density on a bond between two like atoms of a non-metal or metalloid to those atoms.", "Electrons between the atoms, as in an electride, count as an atom's unless the density has a maximum there.", "The remaining notes are on the crystal's structure and ground state.", "r²SCAN leaves the 4f electron of trivalent Ce at the Fermi level, which can make an insulator a metal. A partly filled 4f shell has several states in r²SCAN, and a calculation can end in one that is up to 0.1 eV per atom above the lowest."], "caution": "The crystal's structure or ground state is in some doubt; see the notes after the results.", "values": {"mean_charges_e": {"Ce": 1.71, "Ni": -0.2, "N": -1.61}, "mean_basin_volumes_Å3": {"Ce": 18.0, "Ni": 16.1, "N": 12.4}}, "structure": {"cell": {"a": 3.593, "c": 11.898}, "sites": [["Ce", "4e", 0, 0, 0.3539], ["Ni", "2a", 0, 0, 0], ["N", "4e", 0, 0, 0.1581]], "relaxed_in": "r²SCAN", "starting_structure": "a calculated one from the Alexandria database"}, "ground_state": {"method": "r²SCAN", "program": "our DFT code", "energy_above_hull_meV_per_atom": 0, "magnetic_order": "antiferromagnetic"}, "notes_on_the_results": {"notes": ["The remaining notes are on the crystal's structure and ground state.", "Only some starts reach its moments, and DFT often gives such a metal moments that the real one lacks, so this one's may not be real."]}, "run_times": {"this_property": ["Our DFT code, r²SCAN single point with Bader charges (5 atoms, 1,125 k-points, spin-polarised): 1.8 min on 4 vCPUs (AMD EPYC)."]}}